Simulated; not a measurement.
{"material": "amorphous SiO₂/largely crystalline HfO₂ with an oxide layer of 50% Ga and 50% In, at 10.9×10¹⁴ cations/cm²", "family": "thinner and thicker dipole layers between amorphous silica and largely crystalline hafnia", "design": {"dopant": "In", "codopant": "Ga", "share": 50, "cations": 12}, "added_cations_1e14_per_cm2": {"Ga": 5.44, "In": 5.44}, "method": "Learned potentials made this structure. NEP89 quenched the two films, and PET-MAD relaxed them, and then, with every mass set to 25 u, melted the middle of the stack at 5000 K, held it at 3200 K for 4.5 ps, cooled it to 1400 K in 9 ps and then to 100 K, and relaxed it. r²SCAN at 500 eV (PAW, Γ point, dipole correction) then relaxed it for up to 12 steps, towards 0.12 eV/Å. Atoms tagged 0 stayed where the potentials put them, and those tagged 2 moved as one body. The undoped stacks' and crystalline oxides' values were calculated beforehand in the DFT code, with the same PAW files. A threshold shift is the vacuum step of a blank, which is the same stack with a layer of HfO₂, less this stack's. The blank's layer has as many cations as this one. What HSE06 adds to the blank is taken from a blank with eight. No cell was tested for whether bonds still join the silica to the hafnia.", "check_against_measurements": "At this dose the method failed its check. With La, Al and Y, mean shifts from the blank were 0.37 V off, where predicting no shift gives 0.29, though the three came out in the measured order. From the stack with no layer, which wasn't the check's zero, they were 0.20 V off. The measured values were interpolated or scaled from other doses, and the other elements and quantities are unchecked at this one. No measured shift was compared for Ga. No measured shift was compared for In.", "limits": "There is no silicon channel, gate metal or fixed charge, and the layer was put at the interface by hand. The potentials have no explicit long-range electrostatics. PET-MAD's energies favour large dipoles more than r²SCAN's do, so it probably exaggerates differences between layers. The slab's free faces can set its gap. The melt's height is fixed by an assumed volume for each oxide, which the added thickness mostly repeats.", "note": "This is one small glass. Its step scatters from glass to glass by 0.6 to 1.2 V, depending on the layer, so only the mean of many is a prediction. A state's shares are as the DFT code divides it among the atoms, and another division would give other shares.", "zero_of_the_shifts": "The blank only adds HfO₂ to HfO₂, which should shift nothing, yet its vacuum step lies 0.41 ± 0.05 V from that of the stack with no layer, for an unknown cause. So the zero of these shifts is unsure by about that much, and those from the blank were mostly more negative than the measured ones. This layer's mean shift is negative from the blank and positive from the stack with no layer, so the calculation doesn't show which way it moves a threshold.", "threshold_shift_of_all_cells_V": {"mean": -0.045, "standard_error": 0.074, "cells": 126, "mean_from_the_stack_with_no_layer": 0.359}, "r2SCAN": {"vacuum_step_hafnia_less_silica_eV": -2.52, "slab_gap_eV": 1.949, "highest_filled_state_shares": {"Si": 0.03, "O": 0.96, "Hf": 0.0, "In": 0.01, "Ga": 0.0}, "lowest_empty_state_shares": {"Si": 0.0, "O": 0.5, "Hf": 0.1, "In": 0.4, "Ga": 0.0}, "threshold_shift_V": 0.527, "largest_force_left_eV_per_angstrom": 0.699, "dopants": {"Ga": {"effective_coordination_number": 4.18, "oxygen_bond_angstrom": 1.871, "share_of_its_oxygens_on_Si": 0.32, "share_of_its_oxygens_on_Hf": 0.64}, "In": {"effective_coordination_number": 4.55, "oxygen_bond_angstrom": 2.126, "share_of_its_oxygens_on_Si": 0.37, "share_of_its_oxygens_on_Hf": 0.63}}, "Si_O_Si_bridges": 40, "oxygens_on_one_Si": 16, "O_O_bonds": 0}, "structure_from_the_learned_potentials": {"cell_angstrom": [10.5, 10.5, 30.0], "elements": "Si Si Si O O Si O Si O O O O O Si O Si O Si O O O Si O O Si O O O O O Si Si Si O Si Si O Si O O O O Si O Si O O O O O Si Si O O O Si Si O O O Si O O Si O O O O O O O O O O Hf O Hf Hf Hf O O Hf O O O O O O Hf Hf O Hf Hf O O Hf Hf O O Hf Hf Hf O O O Hf O Hf O Hf Hf O O O O O Hf O O Hf O O O O O O O O O O Hf O O O O O Hf O O Hf O O O Hf O O In Ga O O O O In O In O O O O O O Ga Ga O In O O Ga Ga O In O In Ga", "tags": "011111111000010101011101111100100011001111100111110000000001000010010111211122221121122112212122121221212111221211121122111121211211222121222221111111111111111111111111111111", "positions_angstrom": [[6.223, 4.49, 6.544], [5.424, 4.185, 9.43], [9.856, 3.988, 11.775], [3.931, 4.812, 9.159], [0.05, 7.28, 10.313], [2.501, 5.402, 9.759], [1.2, 4.916, 8.915], [1.69, 9.249, 13.068], [1.813, 8.845, 11.503], [4.187, 0.811, 5.893], [7.568, 8.087, 5.995], [6.368, 3.982, 8.072], [7.666, 4.291, 5.796], [9.687, 7.978, 13.936], [9.73, 7.758, 7.476], [4.851, 1.83, 11.517], [4.166, 2.169, 8.088], [8.153, 1.168, 18.01], [9.373, 4.705, 7.73], [5.396, 2.861, 10.377], [8.636, 0.992, 13.549], [9.932, 0.293, 14.319], [4.89, 8.663, 6.348], [0.003, 1.007, 15.633], [9.284, 7.003, 11.247], [6.217, 5.141, 10.457], [7.99, 7.142, 10.333], [6.715, 9.526, 10.505], [3.679, 10.112, 8.187], [10.27, 10.38, 7.204], [7.388, 0.014, 9.414], [9.988, 9.17, 8.218], [6.169, 7.696, 6.804], [6.127, 0.39, 8.369], [6.629, 7.979, 10.025], [5.8, 6.057, 11.73], [9.416, 6.224, 5.447], [9.2, 7.764, 5.942], [0.47, 3.316, 12.689], [6.242, 3.125, 14.835], [6.231, 5.856, 15.365], [2.229, 5.004, 11.268], [1.424, 8.095, 10.086], [8.571, 9.499, 8.895], [10.389, 3.931, 8.743], [5.44, 7.452, 10.983], [8.079, 1.265, 10.159], [9.833, 3.555, 10.198], [2.566, 7.05, 9.633], [8.84, 6.834, 14.656], [9.216, 4.729, 6.1], [3.746, 9.859, 6.567], [6.428, 7.874, 8.428], [5.076, 3.48, 5.938], [2.205, 9.547, 6.026], [0.645, 10.102, 5.871], [0.906, 2.618, 6.201], [0.977, 9.071, 8.838], [0.717, 1.18, 5.399], [3.793, 2.318, 12.604], [3.995, 2.358, 6.467], [5.842, 6.102, 6.506], [2.51, 2.918, 6.075], [4.596, 0.791, 8.85], [4.308, 0.7, 10.453], [0.59, 2.769, 7.821], [10.373, 3.712, 5.524], [0.592, 10.453, 13.228], [10.183, 8.895, 5.176], [9.277, 8.157, 12.394], [6.183, 1.354, 12.403], [7.048, 6.199, 12.743], [9.71, 4.622, 23.002], [0.69, 3.317, 17.416], [6.204, 1.5, 20.554], [4.289, 0.847, 21.172], [0.961, 0.487, 23.295], [6.21, 8.395, 24.392], [2.706, 3.149, 24.395], [6.21, 9.869, 23.003], [7.442, 3.238, 20.812], [1.493, 1.316, 16.963], [6.209, 1.897, 22.81], [0.936, 0.482, 21.104], [4.895, 0.894, 15.408], [4.458, 1.852, 24.767], [0.959, 1.857, 24.768], [8.17, 0.66, 21.115], [9.791, 10.027, 19.864], [9.709, 3.151, 24.395], [2.711, 9.872, 23.009], [9.718, 6.786, 20.5], [6.206, 3.148, 24.394], [0.991, 5.921, 21.227], [0.96, 7.105, 24.768], [9.712, 8.4, 24.396], [7.108, 7.669, 15.55], [2.71, 1.899, 22.809], [1.644, 7.298, 17.465], [4.459, 0.485, 23.294], [4.457, 5.734, 23.288], [6.975, 8.507, 18.512], [6.212, 7.146, 22.805], [6.904, 4.678, 18.367], [7.955, 1.852, 24.766], [4.296, 9.45, 15.491], [7.913, 1.63, 16.476], [2.422, 1.701, 20.718], [7.96, 7.102, 24.761], [0.959, 5.738, 23.292], [6.428, 4.942, 20.227], [0.955, 4.299, 24.821], [9.631, 5.584, 11.961], [4.983, 3.28, 20.079], [3.792, 7.291, 15.167], [4.458, 4.293, 24.816], [2.796, 6.401, 20.568], [9.406, 1.701, 18.92], [9.715, 1.901, 22.811], [2.71, 8.398, 24.394], [6.263, 9.262, 14.576], [5.653, 8.616, 16.96], [6.746, 1.812, 18.574], [8.079, 7.576, 17.203], [7.958, 4.295, 24.817], [0.723, 10.36, 18.393], [9.712, 9.872, 23.008], [2.729, 1.988, 18.737], [8.041, 5.797, 21.198], [6.208, 4.619, 23.002], [2.054, 8.842, 18.478], [2.561, 2.051, 15.612], [4.461, 7.1, 24.761], [2.708, 7.149, 22.808], [9.72, 7.151, 22.809], [2.71, 4.898, 19.122], [7.958, 5.734, 23.29], [2.857, 9.956, 16.935], [2.706, 4.621, 23.006], [7.959, 0.484, 23.295], [4.462, 9.542, 24.819], [7.958, 9.544, 24.82], [0.962, 9.547, 24.825], [6.825, 3.423, 16.869], [0.753, 5.182, 14.974], [10.034, 5.468, 19.063], [9.371, 2.648, 20.845], [3.89, 3.463, 18.601], [8.386, 3.435, 12.354], [6.194, 7.0, 19.598], [4.567, 5.561, 12.643], [8.565, 8.411, 20.089], [1.866, 6.731, 15.536], [3.48, 4.356, 14.693], [5.467, 8.293, 21.038], [0.877, 7.951, 13.937], [4.771, 3.415, 17.023], [0.595, 8.348, 19.97], [0.9, 3.153, 20.515], [6.063, 9.9, 19.906], [4.556, 5.803, 21.198], [0.891, 4.283, 19.016], [10.31, 4.217, 16.097], [3.431, 8.168, 19.921], [6.738, 0.892, 14.522], [9.29, 9.328, 14.777], [8.364, 10.091, 18.23], [4.617, 5.783, 14.458], [4.239, 2.697, 15.27], [3.024, 9.523, 13.888], [7.661, 4.734, 14.003], [8.542, 4.178, 15.841], [2.452, 3.865, 12.891], [7.923, 1.712, 11.88]]}, "structure_after_r2SCAN": {"cell_angstrom": [10.5, 10.5, 30.0], "elements": "Si Si Si O O Si O Si O O O O O Si O Si O Si O O O Si O O Si O O O O O Si Si Si O Si Si O Si O O O O Si O Si O O O O O Si Si O O O Si Si O O O Si O O Si O O O O O O O O O O Hf O Hf Hf Hf O O Hf O O O O O O Hf Hf O Hf Hf O O Hf Hf O O Hf Hf Hf O O O Hf O Hf O Hf Hf O O O O O Hf O O Hf O O O O O O O O O O Hf O O O O O Hf O O Hf O O O Hf O O In Ga O O O O In O In O O O O O O Ga Ga O In O O Ga Ga O In O In Ga", "tags": "011111111000010101011101111100100011001111100111110000000001000010010111211122221121122112212122121221212111221211121122111121211211222121222221111111111111111111111111111111", "positions_angstrom": [[6.223, 4.49, 6.544], [5.492, 4.186, 9.471], [9.658, 3.92, 11.634], [3.978, 4.779, 9.292], [0.053, 7.207, 10.277], [2.537, 5.356, 9.872], [1.224, 4.801, 9.091], [1.712, 9.187, 12.926], [1.832, 8.778, 11.387], [4.187, 0.811, 5.893], [7.568, 8.087, 5.995], [6.368, 3.982, 8.072], [7.666, 4.291, 5.796], [9.755, 8.079, 13.919], [9.73, 7.758, 7.476], [4.782, 1.835, 11.524], [4.166, 2.169, 8.088], [7.866, 0.925, 17.648], [9.373, 4.705, 7.73], [5.457, 2.883, 10.467], [8.56, 0.868, 13.21], [9.93, 0.408, 13.966], [4.89, 8.663, 6.348], [-0.157, 1.45, 15.139], [9.3, 6.985, 11.24], [6.39, 5.15, 10.419], [7.989, 7.185, 10.361], [6.687, 9.541, 10.482], [3.679, 10.112, 8.187], [10.27, 10.38, 7.204], [7.381, -0.005, 9.362], [9.988, 9.17, 8.218], [6.169, 7.696, 6.804], [6.127, 0.39, 8.369], [6.62, 7.987, 10.024], [5.934, 6.029, 11.711], [9.416, 6.224, 5.447], [9.2, 7.764, 5.942], [0.229, 3.051, 12.423], [6.024, 2.915, 14.534], [6.094, 5.518, 15.298], [2.312, 5.08, 11.431], [1.42, 8.024, 10.009], [8.571, 9.499, 8.895], [10.389, 3.931, 8.743], [5.461, 7.41, 11.009], [8.067, 1.283, 10.016], [9.624, 3.535, 10.075], [2.562, 6.977, 9.576], [8.972, 6.953, 14.694], [9.216, 4.729, 6.1], [3.746, 9.859, 6.567], [6.428, 7.874, 8.428], [5.076, 3.48, 5.938], [2.205, 9.547, 6.026], [0.645, 10.102, 5.871], [0.906, 2.618, 6.201], [0.977, 9.071, 8.838], [0.717, 1.18, 5.399], [3.764, 2.316, 12.694], [3.995, 2.358, 6.467], [5.842, 6.102, 6.506], [2.51, 2.918, 6.075], [4.596, 0.791, 8.85], [4.203, 0.771, 10.432], [0.59, 2.769, 7.821], [10.373, 3.712, 5.524], [0.682, 10.468, 13.04], [10.183, 8.895, 5.176], [9.318, 8.157, 12.371], [6.093, 1.21, 12.318], [7.104, 6.271, 12.84], [9.275, 4.359, 22.592], [0.531, 3.018, 17.036], [5.832, 1.255, 20.147], [3.881, 0.559, 20.781], [0.526, 0.224, 22.885], [5.775, 8.133, 23.982], [2.271, 2.886, 23.985], [5.775, 9.606, 22.593], [7.052, 3.01, 20.474], [1.427, 1.093, 16.616], [5.774, 1.634, 22.4], [0.549, 0.2, 20.679], [4.829, 0.638, 15.178], [4.023, 1.589, 24.358], [0.525, 1.594, 24.358], [7.736, 0.444, 20.737], [9.504, 9.763, 19.406], [9.275, 2.888, 23.985], [2.276, 9.609, 22.599], [9.318, 6.508, 20.082], [5.772, 2.885, 23.984], [0.577, 5.672, 20.829], [0.525, 6.842, 24.358], [9.278, 8.137, 23.986], [7.061, 7.323, 15.307], [2.275, 1.637, 22.399], [1.424, 6.972, 17.04], [4.024, 0.222, 22.884], [4.022, 5.471, 22.878], [6.678, 8.235, 18.236], [5.778, 6.883, 22.396], [6.547, 4.488, 18.083], [7.521, 1.59, 24.356], [4.224, 9.212, 15.257], [7.726, 1.416, 16.119], [2.043, 1.434, 20.311], [7.526, 6.84, 24.351], [0.524, 5.476, 22.882], [6.009, 4.714, 19.906], [0.521, 4.036, 24.411], [9.568, 5.513, 11.895], [4.601, 3.023, 19.705], [3.608, 7.111, 14.863], [4.023, 4.031, 24.406], [2.359, 6.152, 20.127], [9.121, 1.414, 18.58], [9.281, 1.639, 22.401], [2.276, 8.135, 23.984], [6.285, 8.981, 14.39], [5.442, 8.28, 16.671], [6.487, 1.618, 18.194], [7.853, 7.228, 17.064], [7.523, 4.032, 24.407], [0.416, 10.095, 17.874], [9.277, 9.609, 22.598], [2.478, 1.716, 18.344], [7.658, 5.549, 20.81], [5.774, 4.356, 22.592], [1.737, 8.555, 18.011], [2.45, 1.835, 15.226], [4.026, 6.838, 24.351], [2.274, 6.886, 22.398], [9.285, 6.888, 22.399], [2.346, 4.635, 18.713], [7.524, 5.471, 22.88], [2.675, 9.737, 16.608], [2.272, 4.359, 22.596], [7.524, 0.221, 22.885], [4.027, 9.279, 24.409], [7.523, 9.281, 24.41], [0.527, 9.285, 24.415], [6.588, 3.277, 16.564], [0.591, 4.684, 14.512], [9.616, 5.094, 18.742], [8.986, 2.436, 20.443], [3.586, 3.25, 18.181], [8.173, 3.395, 12.176], [5.803, 6.782, 19.332], [4.839, 5.224, 12.568], [8.248, 8.211, 19.782], [1.754, 6.201, 15.188], [3.245, 4.315, 14.588], [4.968, 8.135, 20.632], [0.924, 7.943, 13.849], [4.548, 3.155, 16.665], [0.256, 8.044, 19.464], [0.559, 2.876, 20.105], [5.694, 9.697, 19.508], [4.08, 5.525, 20.797], [0.528, 4.002, 18.577], [10.148, 3.392, 15.415], [3.039, 7.945, 19.542], [6.705, 0.562, 14.329], [9.465, 9.504, 14.682], [8.028, 9.842, 17.844], [4.504, 5.603, 14.317], [4.132, 2.427, 14.792], [3.094, 9.483, 13.621], [7.317, 4.434, 13.776], [8.376, 3.931, 15.524], [2.106, 3.694, 12.893], [7.77, 1.667, 11.701]]}, "run_times": ["melt and quench of 2 cells with the learned potential PET-MAD, 64 runs (174 atoms): 2,272 to 5,808 s each on 4 vCPUs (AMD EPYC, Intel Xeon).", "r²SCAN relaxation, 127 runs (174 atoms): 98 to 1,355 s each on 16 vCPUs (AMD EPYC, Intel Xeon).", "HSE06 single point, 4 runs (174 atoms): 565 to 763 s each on 16 vCPUs (AMD EPYC)."]}